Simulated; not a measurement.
{"formula": "ScRh3", "space_group": "P6_3/mmc", "property": "band gap", "method": {"name": "HSE06, without phonons or spin–orbit coupling", "program": "dft", "known_error": "In our tests HSE06 closed several narrow gaps, of up to 0.3 eV, and an optical one of 0.75 eV. A zero can also be false where the real crystal has a lower symmetry."}, "structure": {"cell": {"a": 5.557, "c": 4.448}, "sites": [["Sc", "2c", "1/3", "2/3", 0.25], ["Rh", "6h", 0.8368, 0.6736, 0.25]], "relaxed_in": "r²SCAN", "starting_structure": "a calculated one from the Alexandria database"}, "values": {"band_gap_eV": 0.0}, "ground_state": {"method": "r²SCAN", "program": "dft", "energy_above_hull_meV_per_atom": 28, "band_gap_eV": 0.0, "magnetic_order": "none"}, "notes_on_the_results": {"notes": ["The remaining notes are on the crystal's structure and ground state.", "The crystal lies 28 meV per atom above another structure of this formula, a measured one (COD 2310176) in space group Pm-3m."]}, "run_times": {"this_property": ["HSE06 single point with band energies (8 atoms, 150 k-points, bands at 9 k-points): 29 s on 16 vCPUs (Intel Xeon)."]}}